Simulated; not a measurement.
{"formula": "NiP2", "space_group": "C2/c", "property": "the gap and the moments in HISS, a hybrid with two range separations", "method": {"name": "a middle-range hybrid, starting from the crystal as relaxed in r²SCAN", "program": "dft", "run_in": "HISS", "in_general": "HISS has exact exchange only at middle range (Lucero et al., 2012). Spin–orbit coupling and zero-point motion are left out. Allowing for those, in our tests it usually beat HSE06 in main-group semiconductors above 1.5 eV (tetrahedral ones mostly within 0.3), copper and silver halides, and wide-gap ionic crystals, though there it stays too narrow. Narrower gaps were too wide, and transition-metal oxides' by up to 3 eV. The DFT code gives the levels and the moments, and our own scripts find the band edges among them.", "caveats": ["The authors of HISS fitted its three parameters partly to the band gaps of a small set of solids, and this crystal may have been among them."]}, "notes": ["The DFT code calculated the crystal as relaxed in r²SCAN, with no atom moved, in HISS, which has exact exchange only at middle range, on PBE: at most 36%, where two electrons are 0.8 Å apart, and none where they meet or are far apart."], "structure": {"cell": {"a": 6.472, "b": 5.574, "c": 5.596, "beta": 119.16}, "sites": [["Ni", "4c", 0.25, 0.25, 0], ["P", "8f", 0.1953, 0.115, 0.3332]], "relaxed_in": "r²SCAN", "starting_structure": "a measured one from the Crystallography Open Database"}, "values": {"band_gap_by_HISS_in_eV": 1.4, "excess_of_the_least_direct_gap_over_the_band_gap_by_HISS_in_eV": 0.61}, "notes_on_the_results": {"notes": ["Band gap (HISS): 1.40 eV, indirect, from the zone-boundary point k = (0.5, 0.5, −0.5) to a point near k = (0.5, 0, −0.62). The least direct gap is 2.00 eV, at a point near k = (0.39, 0, −0.36). r²SCAN's own gap is 0.49 eV, from a point near k = (0.45, 0.22, −0.44) to a point near k = (0.5, 0, −0.62), and its least direct gap is 0.54 eV. Here k is in the reciprocal axes of the conventional cell."]}, "run_times": {"this_calculation": ["HISS single point with band energies (6 atoms, 175 k-points, bands at 10 k-points): 76 s on 16 vCPUs (AMD EPYC)."]}}